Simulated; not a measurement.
{"film": "amorphous In–Zn oxide (In:Zn = 1:3)", "defect": "one added H", "method": "Plane-wave PAW DFT in VASP 6.6.1, with the potentials In_d, Ga_d_GW, Zn, O and H, at 450 eV, in a periodic amorphous cell of about 72 metal atoms, made self-consistent at the one k-point (¼, ¼, ¼). Each run begins with a rough one in PBEsol, which in a charged cell gives a BRMIX warning, as it starts from neutral atoms. Every run is a single point at a structure that r²SCAN relaxed in our DFT code, in a cell that a learned potential had quenched. A defect's structure is a minimum from a search about one site. It needn't be the lowest there, nor its charge the stable one. The cell has one defect for about 100 O, and a uniform background cancels any charge. Its O are matched to the perfect film's by the least movement, which also names any vacant site, and a distance from the defect is from the nearest of that site and its H. r²SCAN and LAK are meta-GGAs, and HSE06 is a screened hybrid. A quadrupole coupling, as NMR sees it, is C_Q = eQV_zz/h, where V_zz is the largest principal value in size of the electric field gradient at the nucleus, with the atoms at rest and no spin. η is that tensor's asymmetry, from 0 to 1, and near 1 the sign of C_Q means little. Q is 2.85783 for ²H, −25.58 for ¹⁷O, 772 for ¹¹⁵In, 107 for ⁷¹Ga and 122 for ⁶⁷Zn, in mb (Pyykkö, Mol. Phys. 116, 1328, 2018), the last good to 8%. The cores are frozen, so their polarisation is left out. The atoms described are any H, any hydroxyl's O, the nearest metal to any H on metal and, where electrons are trapped, the nearby metal or pair of metals whose spheres gain most s electrons in r²SCAN. Beside an H, those must also match the metals that hold the electrons in our DFT code. If that leaves no O or no metal, the most changed one is added, which is that within 4 Å whose 1s level the defect moves most, up or down. In, Ga and Zn count as bonded to O within 2.65, 2.35 and 2.5 Å, and to H within 2.45, 2.2 and 2.25, and H to O within 1.3.", "film's_making": "The film is modelled by 7 cubic, periodic and stoichiometric cells of 153 atoms, with no surface and no hydrogen of their own. A learned potential cooled each from a melt, at 30 K/ps from 1,900 to 700 K, at no pressure. Most compositions were cooled more slowly, but those like this one then tend to crystallise. 3 more of this film's cells were dropped for beginning to crystallise. r²SCAN relaxed the cells to zero pressure, though a cube keeps a shear stress of about 1 GPa, and aged them: it put a vacancy (neutral, and +2) or a proton at each O, or a hydride beside each metal atom, relaxed, undid that and relaxed again, and kept any form that was over 0.04 eV lower with no O–O or metal–metal bond. A wider search can still find lower ones. A sputtered or ALD film isn't made so, and its structure may differ.", "known_errors": "Against PySCF's r²SCAN with all electrons in 11 small molecules, the gradients at In, Ga and Zn were on average 10 to 12% too small with the usual potentials, and 2 to 4% with semicore ones, which free the next s and p shells. With either they were about 4% too small at O, and 3% too large at H. In four cells of amorphous InGaZnO₄, semicore potentials raised In's by 10%, Ga's by 9% and Zn's by 4%. No value here is corrected for that. In five defects' cells with the usual potentials, a cutoff of 600 eV or four k-points moved an element's in r²SCAN by under 1% on average. No larger cell was tried, and no second code has repeated a film.", "lab_check": "Against seven measured couplings of Zn, Ga and O in crystalline oxides and hydroxides, r²SCAN's median miss was 20%, which misses our bar of 15%, LAK's 20% and HSE06's 18%. r²SCAN's were 20 to 26% too small at three Ga, 43% at the one Zn, and up to 17% too large at three O. With semicore potentials, which we tried afterwards, its median miss was 18%. We found none at In or H, or in a film.", "series": "Quadrupole couplings: added H atoms in amorphous In–Zn oxide (In:Zn = 1:3)", "cell": {"name": "cell 7, site 83", "atoms_with_no_defect": "In18 Zn54 O81", "side_Å": 12.42, "film's_density_g/cm³": 6.03}, "charge": "−1", "hydrogen_is": "H on metal", "atoms_within_4_Å_of_the_defect_or_described_below,_by_their_numbers_in_this_cell,_xyz_in_Å": "H 153: 0.00 0.00 0.00; Zn 21: 1.11 0.84 0.77; Zn 52: 0.85 -1.45 -0.35; O 97: -0.84 -1.82 -1.34; O 135: -2.19 -0.17 1.13; O 94: 0.34 2.50 0.04; O 102: 2.61 -0.72 0.10; O 147: 0.74 -0.92 2.58; In 0: -0.07 2.23 -1.98; Zn 25: -1.25 -1.06 2.52; In 12: -2.85 -1.18 -0.53; O 139: -0.31 0.46 -3.20; O 126: 0.82 -3.28 0.44; O 149: 2.49 1.50 1.94; Zn 47: -1.14 3.14 1.12; O 83: 1.96 1.82 -2.46; Zn 27: -1.14 -1.44 -3.20; Zn 28: -0.83 -3.61 -0.48; Zn 19: -3.31 1.27 1.60; Zn 55: 1.58 0.21 -3.61; In 3: 3.34 -0.53 2.09", "about_this_form": ["This form is a minimum in r²SCAN, but not in HSE06. Relaxing it in HSE06 in our DFT code led to another structure, with a move of 0.6 Å. All values here, HSE06's included, are at r²SCAN's structure.", "This form came from a search for H on metal, which usually isn't the lowest at this charge: in r²SCAN a hydroxyl beside a metal–metal bond is often lower."], "nuclei": [{"nucleus": "²H of atom 153", "is": "an H on metal", "neighbours_(and_how_many_O_each_metal_has)": "Zn at 1.59 Å (3 O), Zn at 1.72 Å (3 O); nearest O at 2.42 and 2.46 Å", "C_Q_MHz": {"r²SCAN": 0.048, "LAK": 0.05, "HSE06": 0.049}, "η": {"r²SCAN": 0.93, "LAK": 0.92, "HSE06": 0.95}}, {"nucleus": "¹⁷O of atom 102", "is": "the most changed O within 4 Å", "neighbours_(and_how_many_O_each_metal_has)": "Zn at 1.92 Å (4 O), Zn at 1.96 Å (3 O), In at 2.12 Å (5 O), Zn at 2.27 Å (3 O)", "from_the_defect_Å": 2.71, "in_the_perfect_film": "Zn at 1.86 Å (3 O), Zn at 2.00 Å (4 O), Zn at 2.10 Å (4 O), In at 2.20 Å (5 O)", "moved_from_there_Å": 0.31, "in_the_perfect_film_in_r²SCAN": {"C_Q_MHz": 3.8, "η": 0.57}, "C_Q_MHz": {"r²SCAN": 3.62, "LAK": 3.32, "HSE06": 3.81}, "η": {"r²SCAN": 0.5, "LAK": 0.5, "HSE06": 0.54}}, {"nucleus": "⁶⁷Zn of atom 21", "is": "the nearest metal to an H on metal", "neighbours": "O at 1.92, 1.97 and 2.27 Å; H at 1.59 Å; nearest metal Zn at 2.56 Å", "from_the_defect_Å": 1.59, "in_the_perfect_film": "O at 1.91, 2.01, 2.03 and 2.10 Å; nearest metal Zn at 2.84 Å", "moved_from_there_Å": 0.33, "in_the_perfect_film_in_r²SCAN": {"C_Q_MHz": -22.7, "η": 0.57}, "C_Q_MHz": {"r²SCAN": 44.1, "LAK": 45.0, "HSE06": 45.3}, "η": {"r²SCAN": 0.71, "LAK": 0.7, "HSE06": 0.75}}], "other_atoms_within_4_Å": {"columns": "the atom (and its neighbours), its distance from the defect in Å, C_Q in MHz in the perfect film in r²SCAN, the same here in r²SCAN, LAK and HSE06, and η here in r²SCAN", "rows": ["Zn 52 (3 O and 1 H, was 3 O) 1.72 44.6 40.6 41.4 41.4 0.24", "O 97 (InZn3) 2.41 -3.59 -3.02 -2.94 -3.10 0.57", "O 135 (InZn2) 2.47 3.58 5.39 5.14 5.57 0.31", "O 94 (InZn3) 2.52 -1.95 -0.40 -0.33 -0.58 0.89", "O 147 (InZn2, was InZn3) 2.84 1.46 0.97 0.98 1.00 0.95", "In 0 (5 O) 2.98 192 216 215 229 0.22", "Zn 25 (4 O) 3.00 -18.4 20.1 20.6 20.6 0.86", "In 12 (5 O) 3.13 -198 -177 -174 -188 0.81", "O 139 (In2Zn2) 3.25 3.70 3.92 3.66 4.13 0.21", "O 126 (InZn3) 3.41 -1.96 2.05 1.84 2.16 0.78", "O 149 (InZn3) 3.49 3.54 3.05 2.89 3.15 0.59", "Zn 47 (4 O) 3.52 24.9 -25.4 -25.6 -26.6 0.95", "O 83 (InZn3) 3.63 1.70 1.72 1.55 1.82 0.82", "Zn 27 (4 O, was 5 O) 3.69 29.4 31.8 32.4 32.2 0.48", "Zn 28 (4 O) 3.73 24.6 22.7 23.1 23.1 0.67", "Zn 19 (4 O) 3.89 -19.0 -17.5 -17.7 -18.2 0.56", "Zn 55 (4 O) 3.94 17.6 17.4 17.8 17.7 0.63", "In 3 (5 O) 3.97 -85 104 103 109 0.72"]}, "run_times": ["r²SCAN ground state, with core levels and field gradients, in VASP, 2 runs (153 to 154 atoms): 346 to 355 s each on 16 vCPUs (Intel Xeon).", "LAK ground state, with core levels and field gradients, in VASP (154 atoms): 446 s on 16 vCPUs (Intel Xeon).", "HSE06 ground state, with core levels and field gradients, in VASP (154 atoms): 1,784 s on 16 vCPUs (Intel Xeon)."]}